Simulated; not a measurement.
{"formula": "Hf2ZrGa4", "space_group": "I4/mmm", "property": "plasma frequency and Fermi velocity", "method": {"name": "r²SCAN", "program": "The DFT code and BoltzTraP2 26.3.1", "known_error": "In our tests on 28 metals, its plasma frequencies missed the measured ones by 13% in the median and were mostly too high, most of all in the magnets Fe and FeSn, at 1.7 and 2.6 times the measured."}, "notes": ["BoltzTraP2 interpolated the bands from 405 irreducible k-points. The sums over the Fermi surface are at 300 K, without spin–orbit coupling. The plasma frequency is Drude's, unscreened. All electrons are taken to have one mean free path λ, which isn't calculated. Correlations that make electrons heavier are left out."], "structure": {"cell": {"a": 6.63, "c": 5.834}, "sites": [["Hf", "4d", 0, 0.5, 0.25], ["Zr", "2a", 0, 0, 0], ["Ga", "8h", 0.3065, 0.3065, 0]], "relaxed_in": "r²SCAN", "starting_structure": "a calculated one from the Alexandria database"}, "values": {"plasma_frequency_eV": 4.27, "rms_fermi_velocity_1e5_m_per_s": 5.11, "resistivity_times_mean_free_path_1e-16_ohm_m2": 14.5, "lowest_plasma_frequency_eV": 3.76, "highest_plasma_frequency_eV": 5.15, "resistivity_times_mean_free_path_along_best_axis_1e-16_ohm_m2": 10.8, "resistivity_times_mean_free_path_along_worst_axis_1e-16_ohm_m2": 17.6}, "ground_state": {"method": "r²SCAN", "program": "dft", "energy_above_hull_meV_per_atom": 108, "magnetic_order": "none"}, "notes_on_the_results": {"notes": ["The plasma frequency is 3.76 eV in the ab plane and 5.15 along c, with a root mean square of 4.27. On their own k-mesh, these sums have 0.49 states per eV and atom at the Fermi level.", "The resistivity times λ is 17.6 × 10⁻¹⁶ Ω m² in the ab plane and 10.8 along c, with a harmonic mean of 14.5."]}, "run_times": {"this_property": ["r²SCAN single point with band energies, 2 runs (7 atoms, 7×7×7 k-mesh): 14 s (bands at 66 k-points) and 20 s (bands at 163 k-points) on 4 vCPUs (Intel Xeon).", "r²SCAN single point with band energies, 3 runs (7 atoms, 7×7×7 k-mesh): from 8 s (bands at 320 k-points) to 22 s (bands at 405 k-points) on 16 vCPUs, summing to 38 s.", "BoltzTraP2, band interpolation and Boltzmann transport, 3 runs (7 atoms, 4 bands): from 7 s (66 irreducible k-points) to 8 s (405 irreducible k-points) on 4 vCPUs (AMD EPYC), summing to 22 s.", "Together these used 14 vCPU-minutes."]}}